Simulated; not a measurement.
{"formula": "Ni(NO3)2·2H2O", "space_group": "P2_1/c", "property": "dielectric response", "method": {"name": "r²SCAN+U+rVV10 (U = 2.4 eV on Ni) finite displacements for the vibrations and the Born charges, by forces and Berry phases, and HSE06 perturbation theory for the electronic permittivity, at 0 K, in its magnetic order", "program": "dft", "known_error": "In our tests of this method on magnetic insulators in which HSE06 gave a value, most of them with a U, the electronic permittivity was typically 5% from the measured one (12 crystals, whose mean errors reached 10%), and the static one typically 7% (15, many measured at room temperature, whose mean errors reached 21%), but no tested crystal was molecular or hydrogen-bonded or was made of layers or chains."}, "notes": ["Perturbation theory here doesn't take r²SCAN with spin, so the electronic permittivity is HSE06's, on the same structure.", "Harmonic stretches of bonds to H lie several per cent above the real ones.", "Any group that turns in the real crystal, and would add to the static permittivity, is held here in one orientation.", "The indices and the reflectance, at normal incidence, hold well below the gap and above the vibrations, and the polarisability is by Clausius and Mossotti's relation. A single permittivity is a mean over directions, and the single index and the reflectance follow from the mean electronic permittivity. The principal indices are listed lowest first, and the birefringence is their spread.", "Tensors have x along a and y in the plane of a and b, and a Born tensor is that of the atom at its site's listed position, with a row for each direction of the field. An element's sites are numbered in the structure's order.", "The listed frequencies are harmonic, at Γ and transverse, with each degenerate set given once. Stability away from Γ wasn't calculated.", "The remaining notes are on the crystal's structure and ground state.", "In our tests on oxides of divalent Mn or Ni, the gap in r²SCAN with a U was mostly too narrow, by up to 1.8 eV.", "r²SCAN+U+rVV10 can choose the wrong magnetic order, or give one to a crystal that really has none."], "caution": "The crystal's structure or ground state is in some doubt; see the notes after the results.", "structure": {"cell": {"a": 5.606, "b": 5.816, "c": 8.325, "beta": 90.64}, "sites": [["Ni", "2a", 0, 0, 0], ["N", "4e", 0.2499, 0.1533, 0.2984], ["H", "4e", 0.2178, 0.6678, 0.1127], ["H", "4e", 0.4114, 0.7154, 0.512], ["O", "4e", 0.0468, 0.1182, 0.235], ["O", "4e", 0.2429, 0.7571, 0.51], ["O", "4e", 0.2593, 0.2284, 0.9272], ["O", "4e", 0.4323, 0.0774, 0.2406]], "relaxed_in": "r²SCAN+U+rVV10 (U = 2.4 eV on Ni)", "starting_structure": "a calculated one from the Materials Project"}, "values": {"static_permittivity": 4.93, "electronic_permittivity": 2.58, "ionic_permittivity": 2.35, "refractive_index": 1.6, "principal_refractive_indices": [1.519, 1.616, 1.676], "birefringence": 0.157, "reflectance_below_the_gap": 0.054, "electronic_polarisability_Å3_per_formula_unit": 11.2, "static_permittivity_tensor": [[6.03, 0, -0.77], [0, 3.71, 0], [-0.77, 0, 5.05]], "electronic_permittivity_tensor": [[2.8, 0, 0.04], [0, 2.31, 0], [0.04, 0, 2.62]], "born_charges_e": [{"site": "Ni", "mean": 2.08, "tensor": [[1.84, 0.13, 0.26], [0.18, 2.13, 0.11], [-0.15, -0.26, 2.27]]}, {"site": "N", "mean": 2.06, "tensor": [[2.9, -0.23, 0.06], [0.08, 1.09, 1.21], [0.5, 1.14, 2.18]]}, {"site": "H1", "mean": 0.52, "tensor": [[0.64, 0.05, -0.17], [0.09, 0.42, -0.05], [-0.16, 0, 0.51]]}, {"site": "H2", "mean": 0.6, "tensor": [[0.95, -0.04, 0.01], [0.1, 0.37, -0.08], [0.18, 0, 0.49]]}, {"site": "O1", "mean": -1.11, "tensor": [[-1.68, -0.19, -0.54], [-0.28, -0.5, -0.43], [-0.61, -0.33, -1.16]]}, {"site": "O2", "mean": -0.96, "tensor": [[-1.19, -0.11, 0.1], [-0.18, -0.9, 0.04], [-0.01, -0.02, -0.78]]}, {"site": "O3", "mean": -1.18, "tensor": [[-0.97, -0.15, 0], [-0.06, -0.99, 0.82], [-0.08, 0.87, -1.59]]}, {"site": "O4", "mean": -0.97, "tensor": [[-1.58, 0.38, 0.42], [0.31, -0.55, -0.38], [0.25, -0.32, -0.79]]}], "infrared_active_frequencies_cm-1": [107, 117, 119, 150, 154, 157, 180, 191, 200, 202, 204, 218, 227, 228, 252, 268, 279, 315, 321, 367, 372, 438, 440, 712, 718, 739, 745, 752, 757, 765, 769, 797, 800, 1070, 1072, 1280, 1320, 1477, 1484, 1602, 1660, 3565, 3567, 3665, 3670], "permittivity_that_each_adds": [0.01, 0.04, 0.0, 0.09, 0.0, 0.02, 0.43, 0.03, 0.06, 0.0, 0.04, 0.02, 0.0, 0.05, 0.09, 0.1, 0.25, 0.01, 0.09, 0.31, 0.06, 0.01, 0.02, 0.1, 0.13, 0.02, 0.01, 0.0, 0.01, 0.0, 0.0, 0.0, 0.0, 0.01, 0.0, 0.16, 0.03, 0.08, 0.01, 0.02, 0.0, 0.0, 0.02, 0.01, 0.0], "other_optical_frequencies_cm-1": [89, 105, 120, 137, 142, 148, 159, 183, 199, 211, 219, 222, 226, 258, 285, 287, 363, 366, 381, 393, 709, 718, 747, 754, 759, 764, 778, 780, 799, 811, 1069, 1072, 1295, 1345, 1475, 1506, 1622, 1631, 3562, 3563, 3665, 3670], "highest_polar_longitudinal_frequency_cm-1": 3681}, "ground_state": {"method": "r²SCAN+U+rVV10", "program": "dft", "energy_above_hull_meV_per_atom": 0, "magnetic_order": "ferromagnetic", "kind_of_order_is_decided_in_this_method": false}, "notes_on_the_results": {"notes": ["Light that passes straight through the layers has indices of 1.519 and 1.619, which differ by 0.100.", "For a field straight across the layers the static permittivity is 6.01. Of the 2.35 that the ions add to the mean permittivity, 0.43 comes from the vibration at 180 cm⁻¹ (kinetic energy 68% O, 14% H and 11% Ni), 0.31 from that at 367 cm⁻¹ (67% H and 27% O) and 0.25 from that at 279 cm⁻¹ (59% O and 29% Ni). The polar vibrations' mean frequency, weighted by what each adds and taken over inverse squares, is 262 cm⁻¹. That leaves out those under 150 cm⁻¹, which together add only 0.05.", "The lowest optical vibration's kinetic energy is 79% O and 20% N, and the highest one's 94% H.", "The structure's symmetry forbids piezoelectricity.", "For comparison, the crystal was relaxed again and calculated wholly in PBEsol, with a U of 6.2 eV on Ni, without dispersion forces. Its volume there is 6.4% larger. Its gap on the k-mesh is then 3.31 eV. That gives a mean electronic permittivity of 2.65 and a static one of 4.81, with the lowest vibration at 64 cm⁻¹. That relaxation, and any run in PBEsol with phonons or Berry phases, count in this record's times, but not in its values.", "The remaining notes are on the crystal's structure and ground state.", "The magnetic order is undecided, since the lowest states are too close to rank with confidence.", "The gap depends on the order: in r²SCAN+U+rVV10 and on the same k-points, another state, with opposed spins and no net moment, has a gap that is 0.10 eV wider."]}, "run_times": {"this_property": ["r²SCAN+U+rVV10 finite-difference Γ-point phonons with their ground state (30 atoms, 36 k-points, spin-polarised): 7.2 min on 16 vCPUs (AMD EPYC).", "r²SCAN+U+rVV10 single point with Berry-phase polarisation, 46 runs (30 atoms, 48 k-points, spin-polarised): 10 to 20 s each on 16 vCPUs, summing to 12 min.", "HSE06 single point (30 atoms, 12 k-points, spin-polarised): 24 s on 16 vCPUs (AMD EPYC).", "HSE06 DFPT permittivity and Born charges with their ground state (30 atoms, 12 k-points, further k-points of its own for the field's response, spin-polarised): 4.8 min on 16 vCPUs (AMD EPYC).", "PBEsol+U single point (30 atoms, 36 k-points, spin-polarised): 14 s on 4 vCPUs (Intel Xeon 6975P-C).", "PBEsol+U relaxation, 2 runs (30 atoms, spin-polarised): 30 s (36 k-points, 12 steps) and 80 s (140 k-points, 2 steps) on 4 vCPUs.", "PBEsol+U single point with band energies, 2 runs (30 atoms, 140 k-points, spin-polarised): 28 s (bands at 5 k-points) and 56 s (bands at 96 k-points) on 4 vCPUs (AMD EPYC 9R45).", "PBEsol+U DFPT Γ-point phonons, permittivity and Born charges with their ground state (30 atoms, 36 k-points, further k-points of its own for the field's response, spin-polarised): 92 s on 16 vCPUs (AMD EPYC).", "Together these used 7.1 vCPU-hours."]}}